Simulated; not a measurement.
{"formula": "Na3Ca2ZrO6", "space_group": "C2/m", "property": "plasma frequency and Fermi velocity", "method": {"name": "r²SCAN", "program": "The DFT code and BoltzTraP2 26.3.1", "known_error": "In our tests on 28 metals, its plasma frequencies missed the measured ones by 13% in the median and were mostly too high, most of all in the magnets Fe and FeSn, at 1.7 and 2.6 times the measured."}, "notes": ["BoltzTraP2 interpolated the bands from 950 irreducible k-points. The sums over the Fermi surface are at 300 K, without spin–orbit coupling. The plasma frequency is Drude's, unscreened. All electrons are taken to have one mean free path λ, which isn't calculated. Correlations that make electrons heavier are left out.", "These are the figures of the magnetic order that is given, and can change much with that order.", "The remaining notes are on the crystal's structure and ground state.", "r²SCAN can give a metal moments that are too large, or that the real one lacks, and can choose the wrong order."], "caution": "The crystal's structure or ground state is in some doubt; see the notes after the results.", "values": {"plasma_frequency_eV": 1.04, "rms_fermi_velocity_1e5_m_per_s": 1.02, "resistivity_times_mean_free_path_1e-16_ohm_m2": 50.4, "lowest_plasma_frequency_eV": 0.82, "highest_plasma_frequency_eV": 1.15, "resistivity_times_mean_free_path_along_best_axis_1e-16_ohm_m2": 42.5, "resistivity_times_mean_free_path_along_worst_axis_1e-16_ohm_m2": 77.2, "spin_polarisation_of_current_percent": -100}, "structure": {"cell": {"a": 5.82, "b": 10.075, "c": 5.763, "beta": 109.88}, "sites": [["Na", "2a", 0, 0, 0], ["Na", "4g", 0, 0.3326, 0], ["Ca", "4h", 0, 0.1671, 0.5], ["Zr", "2d", 0, 0.5, 0.5], ["O", "4i", 0.2666, 0, 0.7131], ["O", "8j", 0.225, 0.3476, 0.7171]], "relaxed_in": "r²SCAN", "starting_structure": "a calculated one from the Alexandria database"}, "ground_state": {"method": "r²SCAN", "program": "dft", "energy_above_hull_meV_per_atom": 71, "magnetic_order": "ferromagnetic", "kind_of_order_is_decided_in_this_method": false}, "notes_on_the_results": {"notes": ["The plasma frequency is 1.15 eV along b, 1.11 at 3° from a and 0.82 at 3° from the normal to the ab plane, with a root mean square of 1.04.", "The resistivity times λ is 42.5 × 10⁻¹⁶ Ω m² along b, 43.6 at 3° from a and 77.2 at 3° from the normal to the ab plane, with a harmonic mean of 50.4.", "The mean plasma frequency is 0.01 eV for the majority spin and 1.04 eV for the minority spin, which add in squares. In these sums the two spins have 0.00 and 0.53 states per eV and atom. With one relaxation time, the current's spin polarisation is 100%, in favour of the minority spin.", "The remaining notes are on the crystal's structure and ground state.", "The magnetic order is undecided, since the lowest states are too close to rank with confidence.", "The ground state's Fermi level lies about 0.2 eV below a gap of about 5.1 eV, with 1 hole between them for every 12 atoms. The crystal's carriers and moments are those of holes in its anions' p bands. A functional without exact exchange spreads such holes too far, and so can a hybrid on the same symmetric structure. A real crystal would probably trap them, on single anions or in bonds between two, and not be a magnetic metal."]}, "run_times": {"this_property": ["r²SCAN single point with band energies, 5 runs (12 atoms, 648 k-points, spin-polarised): from 14 s (bands at 402 k-points) to 63 s (bands at 320 k-points) on 16 vCPUs, summing to 3.0 min.", "BoltzTraP2, band interpolation and Boltzmann transport, 3 runs (12 atoms, 12 bands): from 5 s (150 irreducible k-points) to 8 s (950 irreducible k-points) on 4 vCPUs, summing to 18 s.", "Together these used 49 vCPU-minutes."]}}